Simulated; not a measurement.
{"material": "amorphous Ge₃₉Sb₂₃S₃₈", "nominal_atomic_percent": {"Ge": 39.0, "S": 38.0, "Sb": 23.0}, "how_its_cells_were_made": "A learned potential (a NEP) cooled 6 melts of about 100 atoms (starting temperature 1200 K) at 0.7 K/ps, under 0.3 GPa, and another, PET-MAD, annealed them. VASP, in r²SCAN+rVV10 without spin, then relaxed each glass's atoms and volume at 0 K. The melts were cooled under a load, which was chosen to bring six trial glasses near their measured densities. So fast a quench leaves more disorder than a real glass has, and the composition may really crystallise or unmix.", "cell": "Number 4 of 6. One cell's values scatter about the glass's.", "atoms_in_the_cell": {"Ge": 40, "S": 39, "Sb": 24}, "structure": {"method": "A learned potential's quench, last relaxed in r²SCAN+rVV10 by our DFT code.", "cubic_cell_side_angstrom": 13.936, "positions_angstrom": {"Ge": [[10.99, 4.16, 12.26], [3.69, 8.08, 8.37], [11.38, 6.87, 5.38], [2.06, 2.54, 9.3], [13.3, 2.04, 4.5], [6.44, 2.25, 4.02], [2.75, 2.36, 5.99], [5.54, 13.56, 1.47], [11.89, 10.04, 10.09], [1.67, 2.46, 3.77], [8.14, 10.85, 12.97], [11.06, 9.44, 0.76], [1.67, 4.31, 2.14], [2.33, 10.0, 1.62], [3.19, 0.39, 12.03], [13.68, 12.46, 3.08], [13.26, 4.14, 1.3], [12.07, 11.17, 6.24], [5.23, 6.16, 8.89], [4.11, 12.67, 13.6], [1.38, 3.63, 11.37], [11.73, 7.2, 13.79], [8.37, 12.79, 3.36], [13.53, 9.97, 11.93], [1.5, 9.77, 4.95], [0.46, 8.04, 7.68], [9.62, 0.91, 12.17], [9.45, 10.26, 10.88], [7.02, 6.96, 10.51], [8.69, 13.17, 13.74], [11.06, 8.91, 6.73], [6.21, 7.27, 4.03], [6.38, 10.23, 6.81], [10.52, 13.25, 9.3], [6.52, 3.61, 11.55], [4.19, 1.18, 8.83], [5.22, 2.91, 6.06], [9.35, 2.92, 9.0], [2.04, 10.9, 11.67], [3.13, 8.18, 5.95]], "S": [[6.23, 1.73, 7.71], [11.33, 3.67, 10.14], [8.86, 8.24, 9.96], [11.97, 10.98, 13.29], [4.82, 1.29, 2.8], [2.01, 11.76, 13.93], [8.96, 11.72, 5.17], [10.24, 0.83, 7.78], [13.15, 4.04, 12.98], [8.13, 5.0, 10.63], [12.86, 13.74, 4.84], [1.83, 13.08, 10.67], [8.17, 0.85, 4.59], [8.77, 9.52, 0.72], [9.88, 2.67, 13.51], [5.27, 9.62, 8.78], [11.45, 0.07, 11.19], [6.99, 0.66, 0.16], [5.09, 9.11, 5.11], [8.24, 8.36, 4.51], [8.15, 1.56, 10.61], [6.47, 11.9, 2.64], [6.5, 7.4, 12.64], [4.58, 9.55, 1.12], [5.04, 0.98, 10.95], [8.69, 11.97, 9.54], [1.83, 8.48, 9.56], [4.75, 4.28, 9.96], [10.02, 6.1, 12.89], [1.43, 7.08, 13.66], [12.13, 8.17, 8.7], [0.35, 10.36, 6.86], [9.9, 13.06, 1.77], [2.07, 2.05, 12.95], [12.3, 6.16, 1.78], [7.31, 4.05, 3.03], [13.44, 6.2, 4.92], [5.3, 12.43, 6.18], [12.24, 11.86, 8.7]], "Sb": [[0.21, 8.15, 3.23], [1.99, 0.55, 2.01], [3.65, 12.56, 8.24], [11.75, 2.22, 2.38], [5.69, 11.3, 11.83], [3.14, 6.56, 2.32], [8.51, 8.09, 7.07], [13.63, 7.29, 11.97], [3.92, 4.24, 0.71], [2.5, 12.01, 3.63], [9.94, 7.07, 3.12], [3.01, 5.67, 12.28], [4.43, 8.86, 12.66], [0.04, 0.93, 8.48], [12.87, 3.1, 6.94], [9.63, 5.36, 6.85], [1.51, 4.31, 7.38], [1.76, 13.79, 6.43], [5.99, 5.5, 6.31], [12.0, 10.1, 3.24], [9.52, 4.36, 4.12], [13.31, 0.2, 0.98], [7.6, 13.37, 6.75], [3.29, 5.7, 5.07]]}}, "density": {"method": "The volume that VASP's r²SCAN+rVV10 gave after the learned potential's quench.", "known_error": "It was about 4% under the measured density in 32 chalcogenide glasses and films.", "g_per_cm3": 4.34}, "thermal_conductivity": {"method": "Calculated by the harmonic theory of Allen and Feldman, in r²SCAN+rVV10 without spin, by our plane-wave PAW DFT code. That relaxed the cell's atoms again at its volume, to 0.003 eV/Å, and found its force constants by perturbation theory, at 300 eV and Γ. They were interpolated to 4×4×4 wavevectors. The long-ranged forces of the Born charges are left out in this cell, where the filled and empty levels at that k-point, which may be a defect's, lie within 0.5 eV, and the levels there are smeared by 0.05 eV. A mode's diffusivity sums its couplings to the others by the heat flux, and we gave that sum's delta function a Gaussian's standard deviation of 0.48 meV, which is four spacings of the lower half of the modes. The modes have Bose–Einstein statistics, and the structure is frozen at every temperature. Anharmonicity, the long free paths of sound waves, any electrons' heat and a film's interfaces are left out.", "known_error": "It usually reads low, and it failed its check on changes. For about 35 chalcogenide glasses and films at room temperature, it gave a median of about 0.75 of the measured value, and 0.6 to 1.15 for eight in ten. Most bulk selenides read about 0.7, as did Ge₂Sb₂Te₅, the best-measured film, while one laboratory's films and two Te-rich glasses mostly read high. It followed the changes among bulk Ge–Ga–Se glasses, but among like tellurides it did worse than assuming none. Other temperatures are unchecked, and many such glasses soften or crystallise below 600 K.", "at_300_k_w_per_m_k": 0.199, "along_x_y_and_z_at_300_k_w_per_m_k": [0.18, 0.22, 0.196], "by_temperature_w_per_m_k": {"100 K": 0.173, "150 K": 0.187, "200 K": 0.194, "250 K": 0.197, "300 K": 0.199, "400 K": 0.201, "500 K": 0.202, "600 K": 0.202}}, "run_times": ["r²SCAN+rVV10 relaxation, perturbation theory and Allen–Feldman sums in our DFT code (103 atoms): 668 s on 16 vCPUs (AMD EPYC)."]}